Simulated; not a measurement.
{"formula": "Cs3Mg2H7", "space_group": "I4/mmm", "property": "refractive index and optical absorption", "method": {"name": "r²SCAN by independent particles, moved to HSE06's gap, without excitons, local fields, phonons or spin–orbit coupling", "program": "dft", "known_error": "In our tests on 54 crystals with direct gaps over 1.2 eV, it missed the refractive index measured below the gap by 3% on average, while Abbe numbers were about a quarter too high, and absorption near the edge was often only half the measured."}, "notes": ["The onsets share the error of HSE06's gap. In our tests on 150 semiconductors to which it gave 1 to 4 eV, HSE06 missed the measured gap by 0.3 eV on average, and was up to about 1 eV too narrow in ionic ones.", "Coordinates of k are in the reciprocal axes of the conventional cell.", "The remaining notes are on the crystal's structure and ground state.", "The gap in r²SCAN is typically 20 to 30% too narrow, by our tests."], "structure": {"cell": {"a": 4.271, "c": 23.294}, "sites": [["Cs", "2a", 0, 0, 0], ["Cs", "4e", 0, 0, 0.1841], ["Mg", "4e", 0, 0, 0.4093], ["H", "2b", 0, 0, 0.5], ["H", "4e", 0, 0, 0.3262], ["H", "8g", 0, 0.5, 0.0916]], "relaxed_in": "r²SCAN", "starting_structure": "a calculated one, made by putting other elements into a structure from the Materials Project or the Crystallography Open Database and relaxing it with the learned potential PET-OMat"}, "values": {"refractive_index_at_long_wavelengths": 1.86, "electronic_permittivity": 3.46, "refractive_index_at_589_nm": 1.92, "refractive_index_at_589_nm_by_polarisation": {"across c": 1.92, "along c": 1.91}, "birefringence_at_long_wavelengths": 0.009, "birefringence_at_589_nm": 0.01, "abbe_number": 22, "onset_of_direct_absorption_at_1_per_μm_eV": 4.47, "onset_above_band_gap_eV": 0.63, "onset_of_direct_absorption_at_10_per_μm_eV": 5.02, "direct_absorption_at_589_nm_per_μm": 0, "efficiency_of_an_ideal_solar_cell_0.5_μm_thick_by_direct_absorption_percent": 0.0}, "ground_state": {"method": "r²SCAN", "program": "dft", "energy_above_hull_meV_per_atom": 35, "magnetic_order": "none"}, "notes_on_the_results": {"notes": ["Every transition is moved up by 0.49 eV, which makes the least direct gap 4.45 eV, as in HSE06. The band gap in HSE06 is 3.84 eV, and without phonons nothing is absorbed between the two.", "The transition across r²SCAN's least direct gap, at the zone-boundary point k = (0.5, 0, 0.5), is weak: its Kane energy 2|p|²/m is 0.80 eV, as a mean over polarisations (0.42 across c and 1.5 along c). The first transition at that point whose mean Kane energy is 1 eV or more lies 0.60 eV higher.", "The polarisations' onsets lie close together: their spread, from where one reaches 1 per μm to where all do, is 0.04 eV.", "Up to 11 eV, the mean ε₂, smoothed by 0.1 eV, has a peak of 6.5 at 6.1 eV."]}, "run_times": {"this_property": ["HSE06 single point with band energies (12 atoms, 25 k-points, bands at 7 k-points): 7 s on 16 vCPUs (AMD EPYC).", "r²SCAN single point with independent-particle optics (12 atoms, 100 k-points, 50-point k-mesh for the optics, 70 bands, k·p interpolation between the k-points): 43 s on 4 vCPUs (Intel Xeon).", "r²SCAN single point with independent-particle optics (12 atoms, 100 k-points, 1 k-point for the optics, 24 empty bands): 12 s on 4 vCPUs (Intel Xeon).", "Together these used 5.5 vCPU-minutes."]}}